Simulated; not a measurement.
{"formula": "La6Co2Ga", "space_group": "Immm", "property": "plasma frequency and Fermi velocity", "method": {"name": "r²SCAN", "program": "The DFT code and BoltzTraP2 26.3.1", "known_error": "In our tests on 28 metals, its plasma frequencies missed the measured ones by 13% in the median and were mostly too high, most of all in the magnets Fe and FeSn, at 1.7 and 2.6 times the measured."}, "notes": ["BoltzTraP2 interpolated the bands from 3736 irreducible k-points. The sums over the Fermi surface are at 300 K, without spin–orbit coupling. The plasma frequency is Drude's, unscreened. All electrons are taken to have one mean free path λ, which isn't calculated. Correlations that make electrons heavier are left out.", "The remaining notes are on the crystal's structure and ground state.", "r²SCAN puts the magnetic metals Cr, Fe and Co too low in energy beside many of their compounds, so one that has been made can seem unstable, most of all where that element is among its competing phases."], "structure": {"cell": {"a": 9.28, "b": 10.3, "c": 10.533}, "sites": [["La", "8l", 0, 0.3029, 0.2239], ["La", "8m", 0.1868, 0, 0.1644], ["La", "8n", 0.2996, 0.3316, 0], ["Co", "4g", 0, 0.2324, 0], ["Co", "4i", 0, 0, 0.3471], ["Ga", "2b", 0, 0.5, 0.5], ["Ga", "2d", 0.5, 0, 0.5]], "relaxed_in": "r²SCAN", "starting_structure": "a calculated one from the Alexandria database"}, "values": {"plasma_frequency_eV": 1.91, "rms_fermi_velocity_1e5_m_per_s": 2.04, "resistivity_times_mean_free_path_1e-16_ohm_m2": 30.8, "lowest_plasma_frequency_eV": 1.68, "highest_plasma_frequency_eV": 2.1, "resistivity_times_mean_free_path_along_best_axis_1e-16_ohm_m2": 26.4, "resistivity_times_mean_free_path_along_worst_axis_1e-16_ohm_m2": 37.2}, "ground_state": {"method": "r²SCAN", "program": "dft", "energy_above_hull_meV_per_atom": 38, "magnetic_order": "none"}, "notes_on_the_results": {"notes": ["The plasma frequency is 2.10 eV along a, 1.93 along b and 1.68 along c, with a root mean square of 1.91. On their own k-mesh, these sums have 0.94 states per eV and atom at the Fermi level.", "The resistivity times λ is 26.4 × 10⁻¹⁶ Ω m² along a, 30.7 along b and 37.2 along c, with a harmonic mean of 30.8."]}, "run_times": {"this_property": ["r²SCAN single point with band energies, 15 runs (18 atoms, 96 k-points): from 19 s (bands at 38 k-points) to 3.7 min (bands at 934 k-points) on 16 vCPUs (AMD EPYC), summing to 26 min.", "BoltzTraP2, band interpolation and Boltzmann transport, 5 runs (18 atoms, 10 bands): from 3 s (89 irreducible k-points) to 12 s (1,245 irreducible k-points) on 4 vCPUs (AMD EPYC), summing to 29 s.", "BoltzTraP2, band interpolation and Boltzmann transport (18 atoms, 10 bands, 3,736 irreducible k-points): 46 s on 32 vCPUs (AMD EPYC).", "Together these used 7.4 vCPU-hours."]}}